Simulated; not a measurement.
{"material": "Be on β-Ga₂O₃(100)", "family": "contacts to zinc oxide and gallium oxide", "design": {"semiconductor": "beta-Ga2O3", "face": "(100)", "contact": "Be"}, "name": "Be on β-Ga₂O₃(100)", "semiconductor": "beta-Ga2O3", "semiconductor_face": "(100)", "contact": "Be", "contact_structure": "hcp", "contact_space_group": "P6_3/mmc", "spin": "none, so any magnetic order is left out", "terminating_element": null, "segregated_element": null, "method": "Periodic cells of alternating semiconductor and contact, each with two interfaces and its own orientation of the contact, which takes the strain. The learned potential PET-MAD chose each cell's endings and arrangement. The DFT code then relaxed all but the semiconductor's middle in r²SCAN (PAW, 480 eV). A barrier joins r²SCAN's Fermi level to the bulk's HSE06 band edges through the electrostatic potential in that middle. It and the interface energy are means of the cell's two interfaces. The interface energy is against the bulk semiconductor and the strained contact, whose strain energy is the learned potential's, at the chemical potentials given, which are in the middle of any range that is left free, and against the pure element for any added atoms. That with no reservoir has each cell at the potentials that favour it least, of those that the two crystals allow. A relaxation has settled once its forces are under 0.12 eV/Å and the next step promises under 0.03 eV, or once they are under 0.35 eV/Å and two steps have gained under 0.03 eV.", "check_against_measurements": {"summary": "This method failed its comparison with measurements on such contacts. Against published electron barriers of 28 contacts on ZnO and β-Ga₂O₃, it was 0.57 eV off (root mean square), and 0.28 eV too low on average. The difference between two contacts was 0.75 eV off, which is worse than the 0.25 eV of predicting none, as it makes barriers vary with the metal far more than measured ones do. Compounds and interface energies are unchecked. That comparison came before the search was made to favour stoichiometric faces, and a rerun of most of its cases was still worse than predicting none. The calculated gaps of ZnO and β-Ga₂O₃ are only 2.50 and 4.19 eV, against a measured 3.35 (as quoted in Allen's thesis, University of Canterbury, 2008) and 4.88 (as quoted by Mock et al., Physical Review B 96, 245205, 2017), so hole barriers are probably too low. So these values are this method's, and aren't known to be a real contact's.", "properties": {}}, "notes": ["every interface is clean and at 0 K; the search lets the outer 3 to 4 Å of each crystal mix, which for a reactive metal can take up most or all of the contact, as that may be only 11 Å thick", "the search is short and can miss the lowest arrangement, and the barriers have no image lowering or band bending", "the k-mesh is shifted to leave out the zone's centre, so states at a band's very edge aren't sampled; a negative barrier means that the Fermi level lies in the band, and its size is rough", "in choosing the cells, any more or less O than a stoichiometric face has was priced at whichever end of the semiconductor's range of chemical potentials favours it least"], "caution": "Some of these results are doubtful; see the notes after them.", "electron_barrier_eV": -0.21, "hole_barrier_eV": 4.4, "hse06_band_gap_eV": 4.19, "interface_energy_J_per_m2": -3.39, "interface_energy_with_no_reservoir_J_per_m2": -1.24, "values_are": "means over the cells", "cells_without_a_result": 0, "barrier_standard_error_eV": 0.16, "barrier_standard_error_is": "from the 0.27 eV by which such a contact's cells usually scatter", "chemical_potentials_against_the_elements_eV": {"Ga": -2.61, "O": -1.74, "Be": 0.0}, "cells": [{"contact_face": "(0001)", "contact_strains_percent": [3.1, -3.6], "area_angstrom2": 52.9, "formula": "Be97Ga53O88", "electron_barrier_eV": -0.29, "hole_barrier_eV": 4.48, "interface_energy_J_per_m2": -3.75, "rough_electron_barriers_at_the_semiconductors_upper_and_lower_faces_from_the_field_in_its_middle_eV": [-0.22, -0.36], "k_mesh": [4, 4, 1], "largest_force_eV_per_angstrom": 0.035, "relaxation_settled": true, "thickest_mixed_layer_angstrom": 2.8, "contact_atoms": 97, "contact_atoms_over_3.6_angstrom_from_the_semiconductors": 56, "structure_from_the_learned_potential": {"lattice_angstrom": [[3.038, 5.808, 0.0], [-6.077, 5.808, 0.0], [-3.467, 2.006, 44.422]], "species": ["Be", "Be", "Be", "Be", "Be", "Be", "Be", "Be", "Be", "Be", "O", "O", "Be", "Ga", "Ga", "Be", "Be", "Be", "O", "O", "O", "Be", "O", "O", "O", "Be", "Be", "Be", "Be", "O", "O", "O", "Ga", "O", "O", "O", "Ga", "Ga", "Ga", "Ga", "Ga", "O", "O", "O", "O", "O", "O", "Ga", "Ga", "Ga", "Ga", "Ga", "O", "Ga", "O", "O", "O", "O", "O", "O", "O", "O", "O", "O", "O", "Ga", "Ga", "Ga", "Ga", "Ga", "Ga", "O", "O", "O", "O", "O", "O", "Ga", "Ga", "Ga", "Ga", "Ga", "Ga", "O", "O", "O", "O", "O", "O", "O", "O", "O", "O", "O", "O", "Ga", "Ga", "Ga", "Ga", "Ga", "Ga", "O", "O", "O", "O", "O", "O", "Ga", "Ga", "Ga", "Ga", "Ga", "Ga", "O", "O", "O", "O", "O", "O", "O", "O", "O", "O", "O", "O", "Ga", "Ga", "Ga", "Ga", "Ga", "Ga", "O", "O", "O", "O", "O", "O", "Ga", "Ga", "Ga", "Ga", "Ga", "Ga", "O", "O", "O", "O", "O", "O", "O", "Be", "Be", "Be", "O", "Be", "O", "O", "Be", "O", "O", "Be", "O", "O", "Ga", "Ga", "Ga", "Be", "Be", "Be", "Be", "Be", "Be", "Be", "Be", "Be", "Be", "Be", "Be", "Be", "Be", "Be", "Be", "Be", "Be", "Be", "Be", "Be", "Be", "Be", "Be", "Be", "Be", "Be", "Be", "Be", "Be", "Be", "Be", "Be", "Be", "Be", "Be", "Be", "Be", "Be", "Be", "Be", "Be", "Be", "Be", "Be", "Be", "Be", "Be", "Be", "Be", "Be", "Be", "Be", "Be", "Be", "Be", "Be", "Be", "Be", "Be", "Be", "Be", "Be", "Be", "Be", "Be", "Be", "Be", "Be", "Be", "Be", "Be"], "cartesian_positions_angstrom": [[-1.035, 7.072, -16.667], [2.606, 5.364, -16.634], [-0.652, 3.324, -16.592], [0.303, 5.319, -16.544], [-3.031, 3.329, -16.51], [0.448, 1.516, -16.467], [1.276, 7.274, -16.455], [-3.335, 7.302, -16.381], [1.526, 3.47, -16.365], [-2.212, 9.243, -16.329], [-4.046, 3.89, -15.316], [-3.414, 6.321, -15.22], [-4.614, 5.395, -14.896], [1.873, 5.384, -14.561], [-0.081, 6.892, -14.595], [-2.187, 5.922, -14.386], [-0.268, 3.566, -14.221], [-2.949, 3.373, -14.21], [-1.626, 4.359, -14.083], [-5.066, 5.509, -13.334], [0.402, 2.923, -12.994], [1.731, 3.735, -12.807], [-2.714, 6.143, -12.774], [-2.88, 8.79, -12.702], [-3.352, 3.513, -12.686], [-1.892, 7.466, -12.635], [-4.253, 6.576, -12.59], [-2.184, 4.637, -12.562], [-1.773, 9.993, -12.526], [-1.498, 4.312, -11.129], [1.549, 4.211, -11.13], [-4.517, 7.266, -11.118], [-0.032, 2.845, -11.059], [-1.534, 1.645, -11.084], [-1.447, 7.438, -11.046], [-1.641, 10.09, -10.858], [-3.006, 2.865, -10.834], [-3.072, 8.736, -10.698], [1.523, 5.842, -10.145], [-1.484, 5.831, -10.022], [-4.579, 5.834, -9.873], [0.024, 2.906, -9.068], [0.044, 5.855, -9.065], [-2.991, 5.885, -9.014], [-0.079, 0.071, -9.007], [-3.036, 2.925, -8.952], [-3.059, 8.66, -8.868], [-1.475, 2.911, -7.936], [1.458, 2.931, -7.858], [-1.499, 8.728, -7.836], [0.012, 5.755, -7.051], [3.014, 5.758, -7.032], [-4.558, 4.569, -7.09], [-3.017, 5.742, -7.033], [-1.494, 4.532, -7.086], [1.505, 4.536, -7.015], [1.521, 7.163, -6.932], [-4.577, 7.144, -6.933], [-1.501, 7.137, -6.921], [-3.036, 5.954, -5.094], [-0.0, 0.148, -5.084], [0.001, 5.959, -5.087], [-3.038, 8.578, -4.931], [0.0, 2.77, -4.931], [0.0, 8.578, -4.931], [-1.519, 7.369, -4.864], [-4.557, 7.369, -4.864], [-1.519, 1.561, -4.864], [-3.038, 4.38, -4.054], [-3.038, 10.188, -4.054], [0.0, 4.38, -4.054], [-1.519, 4.423, -3.02], [-4.557, 4.423, -3.02], [1.519, 4.423, -3.02], [-1.519, 7.234, -2.931], [-4.557, 7.234, -2.931], [1.519, 7.234, -2.931], [0.0, 7.276, -1.897], [-3.038, 7.276, -1.897], [0.0, 1.469, -1.897], [-1.519, 4.288, -1.087], [-1.519, 10.096, -1.087], [1.519, 4.288, -1.087], [0.0, 3.079, -1.02], [-3.038, 3.079, -1.02], [-3.038, 8.886, -1.02], [0.0, 5.69, -0.913], [-3.038, 5.69, -0.913], [-3.038, 11.498, -0.913], [-1.519, 4.504, 0.913], [-4.557, 4.504, 0.913], [1.519, 4.504, 0.913], [-1.519, 7.116, 1.02], [-4.557, 7.116, 1.02], [1.519, 7.116, 1.02], [0.0, 5.907, 1.087], [-3.038, 5.907, 1.087], [0.0, 0.099, 1.087], [-1.519, 2.918, 1.897], [-1.519, 8.726, 1.897], [1.519, 2.918, 1.897], [0.0, 2.961, 2.931], [-3.038, 2.961, 2.931], [-3.038, 8.769, 2.931], [0.0, 5.772, 3.02], [-3.038, 5.772, 3.02], [-3.038, 11.58, 3.02], [1.519, 5.814, 4.054], [-1.519, 5.814, 4.054], [-4.557, 5.814, 4.054], [0.0, 2.826, 4.864], [0.0, 8.634, 4.864], [-3.038, 8.634, 4.864], [-4.557, 7.424, 4.931], [-1.519, 1.616, 4.931], [-1.519, 7.424, 4.931], [1.519, 4.232, 5.077], [-1.524, 4.234, 5.078], [-1.516, 10.043, 5.079], [-0.005, 3.049, 6.904], [-3.032, 8.846, 6.909], [-3.041, 3.043, 6.912], [-0.0, 5.63, 7.016], [-3.042, 11.426, 7.015], [-3.036, 5.62, 7.054], [-1.516, 4.43, 7.05], [1.518, 4.425, 7.054], [-4.561, 4.423, 7.058], [-0.016, 1.443, 7.794], [-0.012, 7.253, 7.818], [-3.029, 7.257, 7.835], [-4.575, 7.291, 8.842], [1.505, 7.283, 8.874], [-1.504, 7.289, 8.922], [-1.496, 4.337, 9.051], [1.533, 4.344, 9.06], [-1.535, 10.076, 9.065], [-3.036, 4.357, 10.051], [0.019, 4.302, 10.074], [-3.033, 10.169, 10.109], [-4.603, 7.216, 10.712], [-1.465, 1.499, 10.737], [-1.6, 7.187, 10.783], [-3.099, 5.971, 10.944], [-0.027, 0.193, 11.017], [0.022, 2.709, 11.038], [-3.129, 8.497, 11.036], [0.019, 5.939, 11.103], [0.139, 8.612, 11.13], [-1.75, 9.816, 12.686], [-2.71, 8.595, 12.678], [-0.534, 5.959, 12.67], [-0.477, 8.886, 12.708], [-1.348, 7.33, 12.739], [-5.278, 5.243, 13.424], [-0.125, 4.703, 13.453], [-3.998, 8.732, 13.538], [1.386, 4.315, 13.563], [2.331, 5.484, 13.792], [-2.519, 3.563, 13.841], [-0.983, 3.485, 13.893], [-4.186, 5.996, 14.233], [-0.307, 2.222, 14.426], [-4.551, 7.704, 14.959], [-3.238, 4.667, 15.166], [1.896, 6.573, 15.222], [0.417, 5.392, 17.041], [-2.102, 9.262, 17.072], [-0.87, 7.334, 17.071], [1.668, 3.453, 17.087], [-1.863, 5.394, 17.09], [-3.133, 7.344, 17.105], [-0.61, 3.47, 17.147], [-2.889, 3.457, 17.175], [2.708, 5.37, 17.186], [0.646, 1.504, 17.203], [-4.181, 5.392, 17.227], [1.388, 7.351, 17.248], [-0.49, 2.17, 18.963], [-5.308, 6.033, 18.985], [-4.039, 4.093, 18.962], [0.248, 7.968, 18.974], [1.534, 6.02, 18.955], [-3.263, 9.89, 18.944], [-2.001, 7.966, 18.938], [-0.733, 6.033, 18.918], [0.53, 4.092, 18.944], [-4.281, 7.969, 18.952], [-3.013, 6.032, 18.937], [-1.754, 4.102, 18.949], [-0.627, 3.458, 20.758], [0.641, 1.523, 20.752], [-4.168, 5.392, 20.751], [-2.9, 3.457, 20.749], [1.4, 7.325, 20.752], [2.665, 5.39, 20.754], [-2.142, 9.261, 20.743], [-0.88, 7.326, 20.747], [0.385, 5.392, 20.735], [1.65, 3.456, 20.739], [-3.153, 7.327, 20.737], [-1.887, 5.39, 20.747], [-0.483, 2.154, 22.538], [-5.297, 6.025, 22.536], [-4.028, 4.088, 22.53], [0.277, 7.963, 22.542], [1.536, 6.03, 22.523], [-3.27, 9.896, 22.521], [-2.0, 7.958, 22.525], [-0.737, 6.026, 22.529], [0.526, 4.094, 22.538], [-4.281, 7.958, 22.519], [-3.013, 6.021, 22.526], [-1.753, 4.091, 22.542], [-0.632, 3.458, 24.33], [0.639, 1.508, 24.33], [-4.179, 5.394, 24.314], [-2.904, 3.459, 24.332], [1.41, 7.328, 24.339], [2.663, 5.38, 24.298], [-2.148, 9.258, 24.308], [-0.863, 7.324, 24.317], [0.396, 5.385, 24.326], [1.639, 3.449, 24.296], [-3.147, 7.318, 24.294], [-1.886, 5.389, 24.338], [-0.436, 2.146, 26.123], [-5.339, 6.041, 26.154], [-4.07, 4.082, 26.098], [0.338, 7.965, 26.152], [1.553, 6.034, 26.07], [-3.303, 9.896, 26.067], [-2.025, 7.973, 26.08], [-0.706, 6.027, 26.143], [0.52, 4.102, 26.184], [-4.28, 7.928, 26.028], [-3.034, 6.036, 26.119], [-1.801, 4.102, 26.195]]}, "structure_relaxed_in_r2scan": {"lattice_angstrom": [[3.038, 5.808, 0.0], [-6.077, 5.808, 0.0], [-3.464, 2.041, 44.425]], "species": ["Be", "Be", "Be", "Be", "Be", "Be", "Be", "Be", "Be", "Be", "O", "O", "Be", "Ga", "Ga", "Be", "Be", "Be", "O", "O", "O", "Be", "O", "O", "O", "Be", "Be", "Be", "Be", "O", "O", "O", "Ga", "O", "O", "O", "Ga", "Ga", "Ga", "Ga", "Ga", "O", "O", "O", "O", "O", "O", "Ga", "Ga", "Ga", "Ga", "Ga", "O", "Ga", "O", "O", "O", "O", "O", "O", "O", "O", "O", "O", "O", "Ga", "Ga", "Ga", "Ga", "Ga", "Ga", "O", "O", "O", "O", "O", "O", "Ga", "Ga", "Ga", "Ga", "Ga", "Ga", "O", "O", "O", "O", "O", "O", "O", "O", "O", "O", "O", "O", "Ga", "Ga", "Ga", "Ga", "Ga", "Ga", "O", "O", "O", "O", "O", "O", "Ga", "Ga", "Ga", "Ga", "Ga", "Ga", "O", "O", "O", "O", "O", "O", "O", "O", "O", "O", "O", "O", "Ga", "Ga", "Ga", "Ga", "Ga", "Ga", "O", "O", "O", "O", "O", "O", "Ga", "Ga", "Ga", "Ga", "Ga", "Ga", "O", "O", "O", "O", "O", "O", "O", "Be", "Be", "Be", "O", "Be", "O", "O", "Be", "O", "O", "Be", "O", "O", "Ga", "Ga", "Ga", "Be", "Be", "Be", "Be", "Be", "Be", "Be", "Be", "Be", "Be", "Be", "Be", "Be", "Be", "Be", "Be", "Be", "Be", "Be", "Be", "Be", "Be", "Be", "Be", "Be", "Be", "Be", "Be", "Be", "Be", "Be", "Be", "Be", "Be", "Be", "Be", "Be", "Be", "Be", "Be", "Be", "Be", "Be", "Be", "Be", "Be", "Be", "Be", "Be", "Be", "Be", "Be", "Be", "Be", "Be", "Be", "Be", "Be", "Be", "Be", "Be", "Be", "Be", "Be", "Be", "Be", "Be", "Be", "Be", "Be", "Be", "Be"], "cartesian_positions_angstrom": [[-1.078, 7.08, -16.673], [2.586, 5.336, -16.619], [-0.641, 3.31, -16.582], [0.291, 5.299, -16.528], [-3.015, 3.284, -16.453], [0.458, 1.51, -16.491], [1.34, 7.242, -16.402], [-3.342, 7.269, -16.37], [1.505, 3.442, -16.4], [-2.186, 9.208, -16.324], [-4.065, 3.895, -15.289], [-3.442, 6.316, -15.194], [-4.625, 5.382, -14.852], [1.774, 5.314, -14.58], [-0.136, 6.929, -14.658], [-2.163, 5.901, -14.447], [-0.249, 3.592, -14.255], [-2.979, 3.337, -14.185], [-1.647, 4.332, -14.065], [-5.047, 5.525, -13.285], [0.403, 2.923, -12.996], [1.735, 3.764, -12.87], [-2.676, 6.162, -12.766], [-2.874, 8.798, -12.672], [-3.365, 3.535, -12.642], [-1.856, 7.477, -12.658], [-4.206, 6.58, -12.585], [-2.178, 4.649, -12.572], [-1.781, 10.014, -12.493], [-1.494, 4.323, -11.128], [1.538, 4.214, -11.108], [-4.496, 7.267, -11.108], [-0.024, 2.856, -11.105], [-1.525, 1.657, -11.038], [-1.439, 7.447, -11.026], [-1.664, 10.097, -10.819], [-3.001, 2.873, -10.834], [-3.085, 8.735, -10.703], [1.521, 5.839, -10.139], [-1.484, 5.843, -10.032], [-4.583, 5.85, -9.87], [0.026, 2.911, -9.051], [0.037, 5.856, -9.042], [-2.99, 5.881, -8.993], [-0.079, 0.076, -8.979], [-3.034, 2.933, -8.936], [-3.061, 8.661, -8.854], [-1.471, 2.913, -7.938], [1.457, 2.933, -7.859], [-1.502, 8.732, -7.844], [0.01, 5.751, -7.058], [3.015, 5.754, -7.031], [-4.558, 4.559, -7.038], [-3.016, 5.736, -7.035], [-1.494, 4.525, -7.042], [1.505, 4.532, -6.978], [1.518, 7.164, -6.899], [-4.575, 7.147, -6.894], [-1.502, 7.142, -6.89], [-3.035, 5.96, -5.063], [-0.002, 0.155, -5.053], [-0.0, 5.966, -5.057], [-3.038, 8.578, -4.931], [0.0, 2.77, -4.931], [0.0, 8.578, -4.931], [-1.519, 7.369, -4.864], [-4.557, 7.369, -4.864], [-1.519, 1.561, -4.864], [-3.038, 4.38, -4.054], [-3.038, 10.188, -4.054], [0.0, 4.38, -4.054], [-1.519, 4.423, -3.02], [-4.557, 4.423, -3.02], [1.519, 4.423, -3.02], [-1.519, 7.234, -2.931], [-4.557, 7.234, -2.931], [1.519, 7.234, -2.931], [0.0, 7.276, -1.897], [-3.038, 7.276, -1.897], [0.0, 1.469, -1.897], [-1.519, 4.288, -1.087], [-1.519, 10.096, -1.087], [1.519, 4.288, -1.087], [0.0, 3.079, -1.02], [-3.038, 3.079, -1.02], [-3.038, 8.886, -1.02], [0.0, 5.69, -0.913], [-3.038, 5.69, -0.913], [-3.038, 11.498, -0.913], [-1.519, 4.504, 0.913], [-4.557, 4.504, 0.913], [1.519, 4.504, 0.913], [-1.519, 7.116, 1.02], [-4.557, 7.116, 1.02], [1.519, 7.116, 1.02], [0.0, 5.907, 1.087], [-3.038, 5.907, 1.087], [0.0, 0.099, 1.087], [-1.519, 2.918, 1.897], [-1.519, 8.726, 1.897], [1.519, 2.918, 1.897], [0.0, 2.961, 2.931], [-3.038, 2.961, 2.931], [-3.038, 8.769, 2.931], [0.0, 5.772, 3.02], [-3.038, 5.772, 3.02], [-3.038, 11.58, 3.02], [1.519, 5.814, 4.054], [-1.519, 5.814, 4.054], [-4.557, 5.814, 4.054], [0.0, 2.826, 4.864], [0.0, 8.634, 4.864], [-3.038, 8.634, 4.864], [-4.557, 7.424, 4.931], [-1.519, 1.616, 4.931], [-1.519, 7.424, 4.931], [1.52, 4.226, 5.052], [-1.522, 4.228, 5.05], [-1.517, 10.036, 5.053], [-0.004, 3.046, 6.879], [-3.031, 8.845, 6.884], [-3.041, 3.042, 6.883], [0.003, 5.637, 6.98], [-3.04, 11.437, 6.98], [-3.034, 5.63, 7.009], [-1.514, 4.433, 7.056], [1.522, 4.428, 7.064], [-4.559, 4.429, 7.064], [-0.017, 1.442, 7.808], [-0.013, 7.252, 7.821], [-3.027, 7.254, 7.841], [-4.572, 7.292, 8.832], [1.5, 7.286, 8.866], [-1.504, 7.291, 8.91], [-1.492, 4.342, 9.026], [1.539, 4.347, 9.04], [-1.528, 10.084, 9.041], [-3.029, 4.353, 10.052], [0.023, 4.312, 10.076], [-3.025, 10.159, 10.115], [-4.602, 7.216, 10.72], [-1.461, 1.496, 10.747], [-1.591, 7.194, 10.797], [-3.092, 5.977, 10.905], [-0.026, 0.193, 10.973], [0.027, 2.707, 10.994], [-3.123, 8.492, 11.024], [0.007, 5.938, 11.1], [0.134, 8.61, 11.114], [-1.752, 9.814, 12.673], [-2.71, 8.596, 12.695], [-0.529, 5.959, 12.697], [-0.472, 8.906, 12.725], [-1.34, 7.332, 12.746], [-5.261, 5.233, 13.453], [-0.109, 4.702, 13.456], [-3.994, 8.721, 13.536], [1.4, 4.308, 13.598], [2.355, 5.467, 13.81], [-2.506, 3.594, 13.818], [-0.971, 3.477, 13.901], [-4.148, 6.0, 14.198], [-0.302, 2.192, 14.366], [-4.545, 7.693, 14.989], [-3.178, 4.707, 15.19], [1.945, 6.56, 15.274], [0.404, 5.37, 17.048], [-2.121, 9.249, 17.06], [-0.879, 7.33, 17.05], [1.649, 3.445, 17.072], [-1.88, 5.393, 17.084], [-3.133, 7.324, 17.088], [-0.63, 3.462, 17.141], [-2.909, 3.437, 17.165], [2.694, 5.351, 17.174], [0.61, 1.489, 17.192], [-4.213, 5.388, 17.216], [1.35, 7.353, 17.248], [-0.497, 2.175, 18.948], [-5.32, 6.028, 18.973], [-4.043, 4.088, 18.946], [0.231, 7.97, 18.955], [1.536, 6.015, 18.937], [-3.267, 9.884, 18.915], [-2.004, 7.961, 18.909], [-0.733, 6.039, 18.886], [0.52, 4.096, 18.921], [-4.286, 7.959, 18.925], [-3.022, 6.03, 18.916], [-1.767, 4.101, 18.93], [-0.614, 3.454, 20.736], [0.641, 1.514, 20.736], [-4.167, 5.386, 20.734], [-2.895, 3.449, 20.736], [1.401, 7.322, 20.74], [2.668, 5.382, 20.731], [-2.144, 9.253, 20.728], [-0.874, 7.32, 20.723], [0.397, 5.384, 20.722], [1.649, 3.454, 20.709], [-3.148, 7.32, 20.718], [-1.883, 5.388, 20.72], [-0.492, 2.167, 22.525], [-5.306, 6.029, 22.539], [-4.034, 4.088, 22.536], [0.259, 7.969, 22.54], [1.532, 6.033, 22.521], [-3.281, 9.902, 22.513], [-2.007, 7.962, 22.523], [-0.746, 6.038, 22.524], [0.521, 4.097, 22.533], [-4.295, 7.969, 22.509], [-3.024, 6.024, 22.517], [-1.766, 4.097, 22.544], [-0.621, 3.458, 24.343], [0.638, 1.512, 24.331], [-4.171, 5.39, 24.334], [-2.897, 3.453, 24.345], [1.406, 7.328, 24.343], [2.672, 5.377, 24.303], [-2.146, 9.254, 24.333], [-0.856, 7.33, 24.319], [0.414, 5.383, 24.334], [1.642, 3.447, 24.289], [-3.143, 7.321, 24.303], [-1.884, 5.392, 24.349], [-0.435, 2.156, 26.113], [-5.355, 6.059, 26.194], [-4.085, 4.093, 26.129], [0.366, 7.95, 26.204], [1.573, 6.023, 26.08], [-3.319, 9.905, 26.075], [-2.025, 7.992, 26.118], [-0.71, 6.047, 26.15], [0.525, 4.089, 26.172], [-4.302, 7.949, 26.04], [-3.034, 6.045, 26.122], [-1.805, 4.125, 26.221]]}}, {"contact_face": "(10-11)", "contact_strains_percent": [-0.4, -3.8], "area_angstrom2": 52.9, "formula": "Be97Ga47O79", "electron_barrier_eV": -0.26, "hole_barrier_eV": 4.45, "interface_energy_J_per_m2": -3.29, "k_mesh": [4, 4, 1], "largest_force_eV_per_angstrom": 0.085, "relaxation_settled": true, "thickest_mixed_layer_angstrom": 3.7, "contact_atoms": 97, "contact_atoms_over_3.6_angstrom_from_the_semiconductors": 52, "structure_from_the_learned_potential": {"lattice_angstrom": [[3.038, 5.808, 0.0], [-6.077, 5.808, 0.0], [-0.584, 2.14, 40.215]], "species": ["Be", "Be", "Be", "Be", "Be", "Be", "Be", "Be", "Be", "Be", "Be", "Be", "Be", "Be", "Be", "Be", "Be", "Be", "Be", "Be", "O", "O", "O", "O", "O", "Be", "Ga", "Ga", "Be", "Be", "Be", "Be", "O", "O", "O", "O", "O", "O", "Ga", "Ga", "Ga", "Ga", "O", "Ga", "Ga", "O", "O", "O", "O", "O", "O", "O", "O", "O", "O", "O", "Ga", "Ga", "Ga", "Ga", "Ga", "Ga", "O", "O", "O", "O", "O", "O", "Ga", "Ga", "Ga", "Ga", "Ga", "Ga", "O", "O", "O", "O", "O", "O", "O", "O", "O", "O", "O", "O", "Ga", "Ga", "Ga", "Ga", "Ga", "Ga", "O", "O", "O", "O", "O", "O", "Ga", "Ga", "Ga", "Ga", "Ga", "Ga", "O", "O", "O", "O", "O", "O", "O", "O", "O", "O", "O", "Ga", "O", "Ga", "Ga", "Ga", "Ga", "Ga", "O", "O", "O", "O", "O", "O", "Ga", "Ga", "Ga", "Ga", "O", "Ga", "Ga", "O", "O", "O", "O", "O", "Be", "Be", "O", "O", "O", "Be", "O", "O", "Ga", "Be", "Ga", "Be", "O", "Be", "O", "O", "Be", "Be", "Ga", "Be", "Be", "Be", "Be", "Be", "Be", "Be", "Be", "Be", "Be", "Be", "Be", "Be", "Be", "Be", "Be", "Be", "Be", "Be", "Be", "Be", "Be", "Be", "Be", "Be", "Be", "Be", "Be", "Be", "Be", "Be", "Be", "Be", "Be", "Be", "Be", "Be", "Be", "Be", "Be", "Be", "Be", "Be", "Be", "Be", "Be", "Be", "Be", "Be", "Be", "Be", "Be", "Be", "Be", "Be", "Be", "Be", "Be", "Be", "Be", "Be", "Be", "Be", "Be"], "cartesian_positions_angstrom": [[-1.422, 10.004, -14.24], [1.588, 7.121, -14.129], [0.603, 5.14, -14.09], [-0.465, 3.28, -14.067], [-3.504, 6.116, -14.012], [-2.5, 8.101, -13.964], [0.699, 1.402, -13.948], [-1.308, 6.24, -13.893], [1.717, 3.33, -13.9], [-2.368, 4.288, -13.796], [2.792, 5.257, -13.785], [-0.347, 8.185, -13.679], [0.359, 6.514, -12.45], [-0.924, 4.844, -12.39], [-4.083, 7.54, -12.286], [-1.768, 2.803, -12.274], [-0.505, 1.092, -12.227], [1.415, 4.566, -12.186], [-4.158, 4.112, -12.177], [-1.636, 7.278, -12.135], [-0.626, 2.368, -11.286], [-4.723, 4.474, -10.831], [-4.369, 7.292, -10.731], [1.629, 4.006, -10.701], [-1.717, 7.37, -10.582], [0.593, 2.726, -10.395], [1.44, 5.938, -10.31], [-1.701, 5.179, -10.209], [-2.98, 9.943, -9.975], [-4.612, 5.816, -9.975], [-3.07, 7.39, -9.783], [-0.417, 7.457, -9.745], [-3.047, 11.47, -9.183], [-0.038, 6.048, -9.093], [-3.192, 5.942, -9.06], [-0.018, 8.686, -8.902], [0.105, 2.849, -8.867], [-3.01, 8.724, -8.836], [-1.468, 2.923, -7.924], [1.513, 2.973, -7.707], [-1.464, 8.796, -7.712], [-0.013, 0.003, -7.091], [-1.512, 4.578, -7.154], [-0.002, 5.796, -7.074], [-3.038, 5.774, -7.073], [1.517, 4.61, -6.997], [-4.572, 4.604, -6.981], [1.538, 7.167, -6.939], [-1.529, 7.159, -6.913], [-4.552, 7.151, -6.896], [-3.017, 5.953, -5.097], [-0.005, 0.161, -5.086], [-0.009, 5.962, -5.1], [-3.038, 8.578, -4.931], [0.0, 2.77, -4.931], [0.0, 8.578, -4.931], [-1.519, 7.369, -4.864], [-4.557, 7.369, -4.864], [-1.519, 1.561, -4.864], [-3.038, 4.38, -4.054], [-3.038, 10.188, -4.054], [0.0, 4.38, -4.054], [-1.519, 4.423, -3.02], [-4.557, 4.423, -3.02], [1.519, 4.423, -3.02], [-1.519, 7.234, -2.931], [-4.557, 7.234, -2.931], [1.519, 7.234, -2.931], [0.0, 7.276, -1.897], [-3.038, 7.276, -1.897], [0.0, 1.469, -1.897], [-1.519, 4.288, -1.087], [-1.519, 10.096, -1.087], [1.519, 4.288, -1.087], [0.0, 3.079, -1.02], [-3.038, 3.079, -1.02], [-3.038, 8.886, -1.02], [0.0, 5.69, -0.913], [-3.038, 5.69, -0.913], [-3.038, 11.498, -0.913], [-1.519, 4.504, 0.913], [-4.557, 4.504, 0.913], [1.519, 4.504, 0.913], [-1.519, 7.116, 1.02], [-4.557, 7.116, 1.02], [1.519, 7.116, 1.02], [0.0, 5.907, 1.087], [-3.038, 5.907, 1.087], [0.0, 0.099, 1.087], [-1.519, 2.918, 1.897], [-1.519, 8.726, 1.897], [1.519, 2.918, 1.897], [0.0, 2.961, 2.931], [-3.038, 2.961, 2.931], [-3.038, 8.769, 2.931], [0.0, 5.772, 3.02], [-3.038, 5.772, 3.02], [-3.038, 11.58, 3.02], [1.519, 5.814, 4.054], [-1.519, 5.814, 4.054], [-4.557, 5.814, 4.054], [0.0, 2.826, 4.864], [0.0, 8.634, 4.864], [-3.038, 8.634, 4.864], [-4.557, 7.424, 4.931], [-1.519, 1.616, 4.931], [-1.519, 7.424, 4.931], [1.519, 4.239, 5.091], [-1.523, 4.236, 5.086], [-1.513, 10.048, 5.087], [-3.04, 8.864, 6.928], [-0.009, 3.056, 6.935], [-3.024, 3.033, 6.948], [-0.009, 5.687, 7.03], [-3.026, 5.656, 7.066], [-4.558, 4.457, 7.015], [-3.05, 11.469, 7.08], [-1.511, 4.454, 7.03], [1.5, 4.464, 7.036], [-3.008, 7.287, 7.88], [-0.012, 1.484, 7.893], [0.01, 7.273, 7.922], [-4.542, 7.293, 8.919], [-1.525, 10.043, 8.955], [-1.492, 4.336, 9.013], [1.454, 4.462, 9.027], [-1.505, 7.234, 9.039], [1.519, 7.263, 9.055], [-3.046, 4.356, 9.916], [-3.052, 10.295, 9.923], [-0.021, 4.442, 10.088], [-4.558, 7.514, 10.804], [-3.118, 8.705, 10.884], [-1.558, 7.7, 10.874], [-1.369, 1.674, 10.934], [0.059, 2.862, 11.019], [-5.83, 5.944, 11.014], [0.05, 8.646, 11.092], [-3.203, 5.734, 11.128], [-0.284, 5.749, 11.38], [-1.875, 5.643, 12.099], [-4.626, 5.576, 12.168], [-1.791, 7.162, 12.686], [1.531, 7.061, 12.745], [-4.527, 7.031, 12.893], [0.392, 6.047, 12.881], [-1.686, 10.095, 12.997], [-1.883, 4.477, 13.101], [-3.182, 3.189, 13.356], [-3.116, 7.342, 13.616], [-0.035, 1.396, 14.028], [-2.476, 10.007, 14.289], [0.05, 5.576, 14.303], [-1.464, 5.306, 14.324], [-3.142, 8.625, 14.671], [-2.638, 6.222, 14.907], [0.869, 5.646, 15.588], [-2.44, 7.581, 15.748], [0.046, 8.589, 15.783], [-3.671, 5.385, 15.813], [-4.007, 9.318, 15.89], [-2.944, 11.509, 15.936], [-0.542, 2.235, 15.962], [0.566, 6.961, 17.388], [-2.443, 9.911, 17.422], [-0.449, 5.077, 17.507], [-4.532, 6.078, 17.562], [-1.474, 3.118, 17.553], [1.692, 5.103, 17.554], [-3.49, 8.003, 17.615], [0.655, 3.153, 17.659], [-1.341, 8.039, 17.674], [-3.328, 4.223, 17.715], [-0.319, 1.236, 17.8], [-2.419, 6.148, 17.796], [-2.814, 11.304, 19.209], [-4.82, 7.44, 19.23], [0.239, 8.416, 19.191], [-3.83, 9.384, 19.215], [-1.775, 4.541, 19.185], [-0.787, 6.479, 19.189], [1.367, 6.542, 19.43], [-0.631, 2.678, 19.496], [-1.667, 9.46, 19.419], [0.37, 4.609, 19.453], [-3.681, 5.582, 19.512], [-2.67, 7.53, 19.515], [-0.088, 1.11, 20.943], [0.933, 3.06, 20.942], [-3.124, 4.022, 20.948], [1.944, 4.984, 20.93], [-2.1, 5.969, 20.945], [-1.085, 7.899, 20.928], [-1.976, 2.167, 21.189], [-0.958, 4.106, 21.198], [-5.011, 5.066, 21.208], [0.061, 6.042, 21.188], [-4.001, 7.007, 21.228], [-2.977, 8.941, 21.212], [-0.405, 2.545, 22.657], [0.611, 4.486, 22.655], [-3.436, 5.447, 22.674], [1.625, 6.416, 22.661], [-2.426, 7.388, 22.68], [-1.414, 9.327, 22.683], [-2.295, 3.598, 22.933], [-1.278, 5.533, 22.927], [-5.336, 6.497, 22.952], [-0.259, 7.467, 22.914], [-4.32, 8.434, 22.924], [-3.304, 10.365, 22.917], [-0.724, 3.98, 24.373], [0.289, 5.907, 24.39], [-3.738, 6.884, 24.396], [-1.714, 2.031, 24.396], [-2.747, 8.809, 24.402], [-4.777, 4.912, 24.41], [-2.634, 5.033, 24.684], [-1.598, 6.956, 24.662], [0.437, 2.125, 24.647], [-0.579, 8.874, 24.659], [1.45, 4.048, 24.645], [2.453, 5.964, 24.664]]}, "structure_relaxed_in_r2scan": {"lattice_angstrom": [[3.038, 5.808, 0.0], [-6.077, 5.808, 0.0], [-0.57, 2.131, 40.242]], "species": ["Be", "Be", "Be", "Be", "Be", "Be", "Be", "Be", "Be", "Be", "Be", "Be", "Be", "Be", "Be", "Be", "Be", "Be", "Be", "Be", "O", "O", "O", "O", "O", "Be", "Ga", "Ga", "Be", "Be", "Be", "Be", "O", "O", "O", "O", "O", "O", "Ga", "Ga", "Ga", "Ga", "O", "Ga", "Ga", "O", "O", "O", "O", "O", "O", "O", "O", "O", "O", "O", "Ga", "Ga", "Ga", "Ga", "Ga", "Ga", "O", "O", "O", "O", "O", "O", "Ga", "Ga", "Ga", "Ga", "Ga", "Ga", "O", "O", "O", "O", "O", "O", "O", "O", "O", "O", "O", "O", "Ga", "Ga", "Ga", "Ga", "Ga", "Ga", "O", "O", "O", "O", "O", "O", "Ga", "Ga", "Ga", "Ga", "Ga", "Ga", "O", "O", "O", "O", "O", "O", "O", "O", "O", "O", "O", "Ga", "O", "Ga", "Ga", "Ga", "Ga", "Ga", "O", "O", "O", "O", "O", "O", "Ga", "Ga", "Ga", "Ga", "O", "Ga", "Ga", "O", "O", "O", "O", "O", "Be", "Be", "O", "O", "O", "Be", "O", "O", "Ga", "Be", "Ga", "Be", "O", "Be", "O", "O", "Be", "Be", "Ga", "Be", "Be", "Be", "Be", "Be", "Be", "Be", "Be", "Be", "Be", "Be", "Be", "Be", "Be", "Be", "Be", "Be", "Be", "Be", "Be", "Be", "Be", "Be", "Be", "Be", "Be", "Be", "Be", "Be", "Be", "Be", "Be", "Be", "Be", "Be", "Be", "Be", "Be", "Be", "Be", "Be", "Be", "Be", "Be", "Be", "Be", "Be", "Be", "Be", "Be", "Be", "Be", "Be", "Be", "Be", "Be", "Be", "Be", "Be", "Be", "Be", "Be", "Be", "Be"], "cartesian_positions_angstrom": [[-1.397, 9.99, -14.244], [1.582, 7.153, -14.108], [0.624, 5.172, -14.088], [-0.461, 3.294, -14.051], [-3.558, 6.112, -14.001], [-2.53, 8.126, -13.9], [0.677, 1.455, -13.941], [-1.367, 6.26, -13.893], [1.7, 3.352, -13.88], [-2.38, 4.292, -13.752], [2.883, 5.255, -13.726], [-0.37, 8.196, -13.627], [0.33, 6.534, -12.459], [-0.838, 4.844, -12.478], [-4.124, 7.499, -12.286], [-1.724, 2.802, -12.242], [-0.494, 1.083, -12.236], [1.448, 4.628, -12.172], [-4.273, 4.048, -12.183], [-1.657, 7.23, -12.099], [-0.66, 2.298, -11.202], [-4.726, 4.448, -10.799], [-4.365, 7.267, -10.718], [1.626, 3.986, -10.688], [-1.741, 7.306, -10.54], [0.604, 2.706, -10.384], [1.462, 5.966, -10.338], [-1.712, 5.055, -10.254], [-3.003, 9.928, -9.965], [-4.622, 5.796, -9.943], [-3.079, 7.356, -9.752], [-0.429, 7.433, -9.739], [-3.037, 11.446, -9.136], [0.066, 6.1, -9.044], [-3.254, 5.953, -8.994], [-0.044, 8.674, -8.879], [0.123, 2.825, -8.839], [-3.017, 8.714, -8.812], [-1.474, 2.93, -7.949], [1.521, 2.972, -7.69], [-1.474, 8.801, -7.709], [-0.011, 0.002, -7.11], [-1.504, 4.576, -7.131], [0.01, 5.804, -7.097], [-3.041, 5.763, -7.08], [1.522, 4.607, -6.953], [-4.578, 4.589, -6.912], [1.551, 7.186, -6.901], [-1.53, 7.162, -6.877], [-4.558, 7.154, -6.845], [-3.015, 5.958, -5.064], [-0.009, 0.168, -5.046], [-0.007, 5.968, -5.073], [-3.038, 8.578, -4.931], [0.0, 2.77, -4.931], [0.0, 8.578, -4.931], [-1.519, 7.369, -4.864], [-4.557, 7.369, -4.864], [-1.519, 1.561, -4.864], [-3.038, 4.38, -4.054], [-3.038, 10.188, -4.054], [0.0, 4.38, -4.054], [-1.519, 4.423, -3.02], [-4.557, 4.423, -3.02], [1.519, 4.423, -3.02], [-1.519, 7.234, -2.931], [-4.557, 7.234, -2.931], [1.519, 7.234, -2.931], [0.0, 7.276, -1.897], [-3.038, 7.276, -1.897], [0.0, 1.469, -1.897], [-1.519, 4.288, -1.087], [-1.519, 10.096, -1.087], [1.519, 4.288, -1.087], [0.0, 3.079, -1.02], [-3.038, 3.079, -1.02], [-3.038, 8.886, -1.02], [0.0, 5.69, -0.913], [-3.038, 5.69, -0.913], [-3.038, 11.498, -0.913], [-1.519, 4.504, 0.913], [-4.557, 4.504, 0.913], [1.519, 4.504, 0.913], [-1.519, 7.116, 1.02], [-4.557, 7.116, 1.02], [1.519, 7.116, 1.02], [0.0, 5.907, 1.087], [-3.038, 5.907, 1.087], [0.0, 0.099, 1.087], [-1.519, 2.918, 1.897], [-1.519, 8.726, 1.897], [1.519, 2.918, 1.897], [0.0, 2.961, 2.931], [-3.038, 2.961, 2.931], [-3.038, 8.769, 2.931], [0.0, 5.772, 3.02], [-3.038, 5.772, 3.02], [-3.038, 11.58, 3.02], [1.519, 5.814, 4.054], [-1.519, 5.814, 4.054], [-4.557, 5.814, 4.054], [0.0, 2.826, 4.864], [0.0, 8.634, 4.864], [-3.038, 8.634, 4.864], [-4.557, 7.424, 4.931], [-1.519, 1.616, 4.931], [-1.519, 7.424, 4.931], [1.521, 4.231, 5.053], [-1.518, 4.229, 5.049], [-1.512, 10.039, 5.05], [-3.036, 8.862, 6.891], [-0.0, 3.056, 6.897], [-3.017, 3.033, 6.905], [0.001, 5.692, 6.978], [-3.018, 5.67, 6.999], [-4.55, 4.467, 7.002], [-3.042, 11.481, 7.012], [-1.504, 4.462, 7.026], [1.509, 4.47, 7.033], [-2.995, 7.282, 7.88], [0.002, 1.478, 7.891], [0.025, 7.268, 7.918], [-4.53, 7.301, 8.9], [-1.516, 10.074, 8.911], [-1.488, 4.351, 8.98], [1.462, 4.471, 9.002], [-1.493, 7.229, 9.012], [1.538, 7.262, 9.029], [-3.042, 4.331, 9.906], [-3.04, 10.286, 9.91], [-0.02, 4.45, 10.076], [-4.536, 7.508, 10.818], [-3.086, 8.683, 10.822], [-1.523, 7.667, 10.886], [-1.356, 1.677, 10.938], [0.074, 2.859, 10.978], [-5.803, 5.938, 10.977], [0.074, 8.617, 11.016], [-3.207, 5.712, 11.104], [-0.334, 5.731, 11.382], [-1.916, 5.633, 12.102], [-4.641, 5.574, 12.16], [-1.828, 7.15, 12.674], [1.566, 6.962, 12.702], [-4.525, 7.03, 12.859], [0.386, 6.021, 12.886], [-1.733, 10.099, 12.98], [-1.933, 4.483, 13.102], [-3.246, 3.249, 13.499], [-3.124, 7.336, 13.632], [-0.049, 1.389, 14.044], [-2.518, 10.054, 14.308], [0.02, 5.568, 14.31], [-1.495, 5.296, 14.342], [-3.129, 8.622, 14.663], [-2.661, 6.219, 14.912], [0.864, 5.53, 15.585], [-2.434, 7.589, 15.756], [0.025, 8.638, 15.828], [-3.704, 5.335, 15.809], [-3.998, 9.315, 15.88], [-2.987, 11.467, 15.921], [-0.455, 2.312, 15.938], [0.526, 6.961, 17.388], [-2.448, 9.92, 17.403], [-0.468, 5.073, 17.516], [-4.543, 6.069, 17.567], [-1.471, 3.124, 17.548], [1.673, 5.137, 17.589], [-3.5, 8.008, 17.608], [0.667, 3.154, 17.645], [-1.368, 8.045, 17.678], [-3.338, 4.242, 17.729], [-0.336, 1.233, 17.775], [-2.435, 6.149, 17.818], [-2.833, 11.318, 19.203], [-4.828, 7.441, 19.209], [0.228, 8.421, 19.171], [-3.842, 9.389, 19.204], [-1.785, 4.54, 19.186], [-0.792, 6.488, 19.192], [1.362, 6.558, 19.412], [-0.636, 2.68, 19.497], [-1.685, 9.471, 19.405], [0.367, 4.607, 19.455], [-3.691, 5.594, 19.534], [-2.689, 7.529, 19.527], [-0.1, 1.122, 20.957], [0.934, 3.061, 20.95], [-3.13, 4.034, 20.956], [1.938, 4.986, 20.943], [-2.106, 5.969, 20.958], [-1.1, 7.903, 20.942], [-1.985, 2.173, 21.191], [-0.956, 4.108, 21.205], [-5.027, 5.074, 21.216], [0.053, 6.047, 21.208], [-4.004, 7.011, 21.234], [-2.985, 8.947, 21.232], [-0.406, 2.557, 22.686], [0.605, 4.487, 22.674], [-3.446, 5.452, 22.708], [1.621, 6.426, 22.687], [-2.428, 7.387, 22.709], [-1.414, 9.325, 22.704], [-2.296, 3.594, 22.934], [-1.279, 5.53, 22.943], [-5.34, 6.502, 22.967], [-0.262, 7.469, 22.947], [-4.318, 8.434, 22.947], [-3.303, 10.372, 22.955], [-0.736, 3.988, 24.398], [0.291, 5.901, 24.42], [-3.738, 6.886, 24.42], [-1.709, 2.033, 24.433], [-2.756, 8.814, 24.44], [-4.767, 4.915, 24.443], [-2.636, 5.045, 24.729], [-1.602, 6.96, 24.72], [0.442, 2.128, 24.683], [-0.567, 8.886, 24.713], [1.446, 4.055, 24.696], [2.461, 5.963, 24.722]]}}, {"contact_face": "(10-11)", "contact_strains_percent": [-0.4, -3.8], "area_angstrom2": 52.9, "formula": "Be90Ga53O87", "electron_barrier_eV": -0.08, "hole_barrier_eV": 4.27, "interface_energy_J_per_m2": -3.12, "k_mesh": [4, 4, 1], "largest_force_eV_per_angstrom": 0.117, "relaxation_settled": true, "thickest_mixed_layer_angstrom": 3.3, "contact_atoms": 90, "contact_atoms_over_3.6_angstrom_from_the_semiconductors": 48, "structure_from_the_learned_potential": {"lattice_angstrom": [[3.038, 5.808, 0.0], [-6.077, 5.808, 0.0], [3.251, -0.458, 42.803]], "species": ["Be", "Be", "Be", "Be", "Be", "Be", "Be", "Be", "Be", "Be", "Be", "Be", "Ga", "Ga", "Be", "O", "Ga", "O", "Be", "O", "O", "O", "O", "Be", "Be", "Be", "O", "Be", "O", "O", "O", "O", "O", "O", "O", "Ga", "Ga", "Ga", "Ga", "Ga", "Ga", "O", "O", "O", "O", "O", "O", "Ga", "Ga", "Ga", "Ga", "Ga", "Ga", "O", "O", "O", "O", "O", "O", "O", "O", "O", "O", "O", "O", "Ga", "Ga", "Ga", "Ga", "Ga", "Ga", "O", "O", "O", "O", "O", "O", "Ga", "Ga", "Ga", "Ga", "Ga", "Ga", "O", "O", "O", "O", "O", "O", "O", "O", "O", "O", "O", "O", "Ga", "Ga", "Ga", "Ga", "Ga", "Ga", "O", "O", "O", "O", "O", "O", "Ga", "Ga", "Ga", "Ga", "Ga", "Ga", "O", "O", "O", "O", "O", "O", "O", "O", "O", "O", "O", "Ga", "O", "Ga", "Ga", "Ga", "Ga", "Ga", "O", "O", "O", "O", "O", "O", "Ga", "Ga", "Ga", "Ga", "O", "Ga", "O", "Ga", "O", "O", "O", "O", "Be", "Be", "Be", "O", "O", "Be", "O", "O", "Be", "O", "Be", "O", "O", "Be", "Ga", "Be", "Be", "Ga", "Be", "Be", "Be", "Be", "Be", "Be", "Be", "Be", "Be", "Be", "Be", "Be", "Be", "Be", "Be", "Be", "Be", "Be", "Be", "Be", "Be", "Be", "Be", "Be", "Be", "Be", "Be", "Be", "Be", "Be", "Be", "Be", "Be", "Be", "Be", "Be", "Be", "Be", "Be", "Be", "Be", "Be", "Be", "Be", "Be", "Be", "Be", "Be", "Be", "Be", "Be", "Be", "Be", "Be", "Be", "Be", "Be", "Be", "Be", "Be", "Be", "Be", "Be"], "cartesian_positions_angstrom": [[-3.267, 11.168, -16.903], [-4.216, 9.219, -16.873], [-5.194, 7.233, -16.843], [-1.163, 6.307, -16.826], [-2.166, 4.384, -16.8], [-3.251, 6.207, -16.805], [-0.2, 8.283, -16.743], [-0.261, 3.252, -16.601], [-2.312, 8.128, -16.553], [0.714, 5.212, -16.524], [-1.292, 1.325, -16.383], [-4.392, 4.363, -16.266], [-3.182, 6.098, -14.66], [0.976, 3.067, -14.624], [-1.047, 8.898, -14.56], [-4.526, 4.57, -14.518], [-1.715, 1.908, -14.23], [-4.396, 7.282, -13.892], [-2.761, 10.708, -13.696], [-3.975, 9.838, -13.586], [-0.379, 8.126, -13.449], [-2.046, 5.758, -13.302], [-0.544, 3.172, -13.367], [-1.013, 4.644, -12.791], [-0.935, 6.794, -12.74], [-5.044, 6.951, -12.57], [-0.061, 0.123, -12.572], [1.595, 5.047, -12.485], [0.191, 5.693, -12.519], [-1.505, 7.41, -11.162], [-4.547, 7.441, -11.125], [-1.527, 4.262, -11.122], [-1.497, 9.96, -11.024], [1.557, 4.21, -10.966], [-1.525, 1.759, -10.914], [-3.035, 2.947, -10.797], [-0.041, 2.974, -10.747], [-3.001, 8.747, -10.776], [-4.569, 5.772, -10.082], [-1.52, 5.849, -10.084], [1.504, 5.921, -10.04], [-3.043, 5.874, -9.083], [0.009, 0.071, -9.059], [-0.024, 5.856, -9.048], [-3.046, 2.925, -8.9], [-3.028, 8.667, -8.907], [0.016, 2.934, -8.882], [-1.524, 2.938, -7.835], [1.535, 2.94, -7.825], [-1.513, 8.744, -7.825], [3.041, 5.773, -7.05], [-3.039, 5.766, -7.053], [-0.003, 5.758, -7.047], [-1.526, 4.563, -7.03], [1.53, 4.57, -7.039], [-4.56, 4.569, -7.043], [1.519, 7.148, -6.924], [-4.551, 7.151, -6.915], [-1.52, 7.147, -6.914], [-3.039, 5.959, -5.082], [0.0, 0.154, -5.082], [0.003, 5.959, -5.083], [-3.038, 8.578, -4.931], [0.0, 2.77, -4.931], [0.0, 8.578, -4.931], [-1.519, 7.369, -4.864], [-4.557, 7.369, -4.864], [-1.519, 1.561, -4.864], [-3.038, 4.38, -4.054], [-3.038, 10.188, -4.054], [0.0, 4.38, -4.054], [-1.519, 4.423, -3.02], [-4.557, 4.423, -3.02], [1.519, 4.423, -3.02], [-1.519, 7.234, -2.931], [-4.557, 7.234, -2.931], [1.519, 7.234, -2.931], [0.0, 7.276, -1.897], [-3.038, 7.276, -1.897], [0.0, 1.469, -1.897], [-1.519, 4.288, -1.087], [-1.519, 10.096, -1.087], [1.519, 4.288, -1.087], [0.0, 3.079, -1.02], [-3.038, 3.079, -1.02], [-3.038, 8.886, -1.02], [0.0, 5.69, -0.913], [-3.038, 5.69, -0.913], [-3.038, 11.498, -0.913], [-1.519, 4.504, 0.913], [-4.557, 4.504, 0.913], [1.519, 4.504, 0.913], [-1.519, 7.116, 1.02], [-4.557, 7.116, 1.02], [1.519, 7.116, 1.02], [0.0, 5.907, 1.087], [-3.038, 5.907, 1.087], [0.0, 0.099, 1.087], [-1.519, 2.918, 1.897], [-1.519, 8.726, 1.897], [1.519, 2.918, 1.897], [0.0, 2.961, 2.931], [-3.038, 2.961, 2.931], [-3.038, 8.769, 2.931], [0.0, 5.772, 3.02], [-3.038, 5.772, 3.02], [-3.038, 11.58, 3.02], [1.519, 5.814, 4.054], [-1.519, 5.814, 4.054], [-4.557, 5.814, 4.054], [0.0, 2.826, 4.864], [0.0, 8.634, 4.864], [-3.038, 8.634, 4.864], [-4.557, 7.424, 4.931], [-1.519, 1.616, 4.931], [-1.519, 7.424, 4.931], [1.518, 4.24, 5.084], [-1.516, 4.232, 5.075], [-1.52, 10.045, 5.071], [-3.019, 8.864, 6.912], [-0.013, 3.05, 6.918], [-3.041, 3.035, 6.92], [-3.023, 5.656, 6.977], [-0.022, 5.671, 7.049], [-4.539, 4.448, 7.023], [-3.041, 11.448, 7.078], [1.494, 4.463, 7.028], [-1.525, 4.44, 7.044], [-2.98, 7.261, 7.818], [-0.013, 1.47, 7.87], [-0.027, 7.283, 7.918], [-4.504, 7.336, 8.866], [1.508, 7.289, 8.958], [-1.454, 10.127, 8.984], [1.455, 4.332, 8.997], [-1.548, 7.244, 9.024], [-1.554, 4.355, 9.04], [-3.033, 10.175, 9.864], [-0.04, 4.389, 10.03], [-3.044, 4.33, 10.104], [-4.461, 7.231, 10.705], [0.065, 0.173, 10.746], [-1.521, 1.531, 10.866], [0.015, 8.528, 11.0], [-1.488, 7.249, 10.977], [0.026, 2.783, 11.005], [-3.047, 8.708, 11.045], [-3.079, 5.884, 11.221], [-0.146, 5.849, 11.193], [0.078, 0.184, 12.417], [-2.33, 9.084, 12.5], [0.568, 2.762, 12.518], [1.722, 6.664, 12.66], [-4.79, 7.181, 12.667], [0.538, 5.674, 12.721], [-2.057, 10.535, 12.858], [-1.756, 7.726, 12.914], [-3.928, 5.803, 12.921], [0.648, 4.131, 13.119], [-1.688, 6.674, 13.966], [-0.335, 5.979, 14.349], [-3.038, 5.851, 14.362], [0.011, 4.406, 14.476], [-1.372, 2.814, 15.456], [-2.576, 4.756, 15.443], [0.528, 6.501, 15.581], [-3.627, 10.289, 15.583], [-3.938, 6.471, 15.599], [-0.075, 0.871, 15.866], [1.046, 2.645, 15.866], [0.515, 4.238, 17.262], [-1.485, 9.116, 17.28], [-2.488, 7.134, 17.351], [-3.482, 5.248, 17.395], [1.549, 6.117, 17.444], [-0.447, 2.297, 17.492], [0.409, 7.971, 17.516], [-4.638, 7.062, 17.563], [-1.655, 4.135, 17.563], [-3.625, 8.989, 17.596], [-2.611, 10.947, 17.628], [-0.581, 6.071, 17.618], [-2.169, 5.712, 19.072], [-3.207, 3.779, 19.032], [0.858, 2.804, 19.101], [-1.178, 7.666, 19.024], [-0.162, 0.881, 19.107], [1.868, 4.747, 19.103], [-0.284, 4.647, 19.307], [-1.312, 2.726, 19.379], [-3.329, 7.576, 19.338], [0.72, 6.609, 19.354], [-4.34, 5.64, 19.335], [-2.316, 9.505, 19.344], [-1.869, 4.29, 20.807], [0.149, 8.16, 20.805], [-4.901, 7.2, 20.832], [-0.863, 6.22, 20.793], [-2.878, 11.067, 20.824], [-3.897, 9.135, 20.811], [0.021, 3.25, 21.085], [-0.994, 1.306, 21.084], [-3.017, 6.142, 21.08], [1.033, 5.178, 21.092], [-4.03, 4.21, 21.065], [-2.01, 8.078, 21.066], [-1.547, 2.859, 22.55], [0.473, 6.737, 22.524], [-4.591, 5.769, 22.544], [-0.546, 4.794, 22.54], [-2.56, 9.639, 22.532], [-3.584, 7.704, 22.559], [0.348, 1.813, 22.823], [2.372, 5.696, 22.831], [-2.698, 4.712, 22.814], [1.353, 3.743, 22.812], [-0.673, 8.589, 22.79], [-1.694, 6.653, 22.792], [-1.247, 1.45, 24.273], [0.794, 5.307, 24.2], [-4.295, 4.334, 24.234], [-0.233, 3.389, 24.302], [-2.259, 8.221, 24.238], [-3.293, 6.302, 24.261], [-5.422, 6.198, 24.616], [-3.398, 10.063, 24.569], [-2.384, 3.298, 24.584], [-4.44, 8.138, 24.6], [-0.366, 7.178, 24.516], [-1.395, 5.242, 24.539]]}, "structure_relaxed_in_r2scan": {"lattice_angstrom": [[3.038, 5.808, 0.0], [-6.077, 5.808, 0.0], [3.161, -0.512, 42.88]], "species": ["Be", "Be", "Be", "Be", "Be", "Be", "Be", "Be", "Be", "Be", "Be", "Be", "Ga", "Ga", "Be", "O", "Ga", "O", "Be", "O", "O", "O", "O", "Be", "Be", "Be", "O", "Be", "O", "O", "O", "O", "O", "O", "O", "Ga", "Ga", "Ga", "Ga", "Ga", "Ga", "O", "O", "O", "O", "O", "O", "Ga", "Ga", "Ga", "Ga", "Ga", "Ga", "O", "O", "O", "O", "O", "O", "O", "O", "O", "O", "O", "O", "Ga", "Ga", "Ga", "Ga", "Ga", "Ga", "O", "O", "O", "O", "O", "O", "Ga", "Ga", "Ga", "Ga", "Ga", "Ga", "O", "O", "O", "O", "O", "O", "O", "O", "O", "O", "O", "O", "Ga", "Ga", "Ga", "Ga", "Ga", "Ga", "O", "O", "O", "O", "O", "O", "Ga", "Ga", "Ga", "Ga", "Ga", "Ga", "O", "O", "O", "O", "O", "O", "O", "O", "O", "O", "O", "Ga", "O", "Ga", "Ga", "Ga", "Ga", "Ga", "O", "O", "O", "O", "O", "O", "Ga", "Ga", "Ga", "Ga", "O", "Ga", "O", "Ga", "O", "O", "O", "O", "Be", "Be", "Be", "O", "O", "Be", "O", "O", "Be", "O", "Be", "O", "O", "Be", "Ga", "Be", "Be", "Ga", "Be", "Be", "Be", "Be", "Be", "Be", "Be", "Be", "Be", "Be", "Be", "Be", "Be", "Be", "Be", "Be", "Be", "Be", "Be", "Be", "Be", "Be", "Be", "Be", "Be", "Be", "Be", "Be", "Be", "Be", "Be", "Be", "Be", "Be", "Be", "Be", "Be", "Be", "Be", "Be", "Be", "Be", "Be", "Be", "Be", "Be", "Be", "Be", "Be", "Be", "Be", "Be", "Be", "Be", "Be", "Be", "Be", "Be", "Be", "Be", "Be", "Be", "Be"], "cartesian_positions_angstrom": [[-3.189, 11.229, -16.91], [-4.107, 9.272, -16.865], [-5.119, 7.285, -16.837], [-1.077, 6.371, -16.813], [-2.085, 4.438, -16.775], [-3.193, 6.249, -16.764], [-0.127, 8.354, -16.747], [-0.164, 3.321, -16.548], [-2.231, 8.188, -16.56], [0.808, 5.261, -16.55], [-1.207, 1.369, -16.269], [-4.324, 4.415, -16.222], [-3.119, 6.05, -14.652], [1.04, 2.96, -14.634], [-0.974, 8.881, -14.514], [-4.499, 4.532, -14.446], [-1.602, 1.86, -14.052], [-4.226, 7.278, -13.772], [-2.78, 10.72, -13.746], [-4.026, 9.899, -13.638], [-0.337, 8.133, -13.342], [-1.927, 5.712, -13.33], [-0.416, 3.111, -13.011], [-0.976, 4.63, -12.668], [-0.908, 6.784, -12.693], [-5.0, 6.924, -12.536], [-0.071, 0.148, -12.608], [1.6, 5.029, -12.476], [0.204, 5.702, -12.312], [-1.549, 7.398, -11.121], [-4.558, 7.394, -11.077], [-1.601, 4.279, -11.056], [-1.526, 9.952, -10.966], [1.597, 4.176, -10.966], [-1.57, 1.759, -10.832], [-3.066, 2.949, -10.803], [-0.07, 2.947, -10.882], [-3.015, 8.716, -10.755], [-4.608, 5.758, -10.038], [-1.558, 5.848, -10.044], [1.452, 5.887, -10.073], [-3.08, 5.872, -9.019], [-0.048, 0.044, -9.024], [-0.048, 5.85, -9.01], [-3.074, 2.93, -8.876], [-3.038, 8.664, -8.872], [0.01, 2.943, -8.934], [-1.518, 2.928, -7.888], [1.5, 2.937, -7.852], [-1.528, 8.743, -7.809], [3.015, 5.766, -7.056], [-3.053, 5.749, -7.05], [-0.016, 5.743, -7.05], [-1.536, 4.538, -7.0], [1.507, 4.547, -6.984], [-4.583, 4.56, -6.98], [1.513, 7.155, -6.894], [-4.573, 7.155, -6.883], [-1.529, 7.142, -6.87], [-3.046, 5.965, -5.048], [-0.01, 0.161, -5.046], [-0.004, 5.966, -5.049], [-3.038, 8.578, -4.931], [0.0, 2.77, -4.931], [0.0, 8.578, -4.931], [-1.519, 7.369, -4.864], [-4.557, 7.369, -4.864], [-1.519, 1.561, -4.864], [-3.038, 4.38, -4.054], [-3.038, 10.188, -4.054], [0.0, 4.38, -4.054], [-1.519, 4.423, -3.02], [-4.557, 4.423, -3.02], [1.519, 4.423, -3.02], [-1.519, 7.234, -2.931], [-4.557, 7.234, -2.931], [1.519, 7.234, -2.931], [0.0, 7.276, -1.897], [-3.038, 7.276, -1.897], [0.0, 1.469, -1.897], [-1.519, 4.288, -1.087], [-1.519, 10.096, -1.087], [1.519, 4.288, -1.087], [0.0, 3.079, -1.02], [-3.038, 3.079, -1.02], [-3.038, 8.886, -1.02], [0.0, 5.69, -0.913], [-3.038, 5.69, -0.913], [-3.038, 11.498, -0.913], [-1.519, 4.504, 0.913], [-4.557, 4.504, 0.913], [1.519, 4.504, 0.913], [-1.519, 7.116, 1.02], [-4.557, 7.116, 1.02], [1.519, 7.116, 1.02], [0.0, 5.907, 1.087], [-3.038, 5.907, 1.087], [0.0, 0.099, 1.087], [-1.519, 2.918, 1.897], [-1.519, 8.726, 1.897], [1.519, 2.918, 1.897], [0.0, 2.961, 2.931], [-3.038, 2.961, 2.931], [-3.038, 8.769, 2.931], [0.0, 5.772, 3.02], [-3.038, 5.772, 3.02], [-3.038, 11.58, 3.02], [1.519, 5.814, 4.054], [-1.519, 5.814, 4.054], [-4.557, 5.814, 4.054], [0.0, 2.826, 4.864], [0.0, 8.634, 4.864], [-3.038, 8.634, 4.864], [-4.557, 7.424, 4.931], [-1.519, 1.616, 4.931], [-1.519, 7.424, 4.931], [1.522, 4.23, 5.048], [-1.513, 4.225, 5.04], [-1.517, 10.037, 5.04], [-3.027, 8.857, 6.869], [-0.003, 3.039, 6.872], [-3.028, 3.034, 6.868], [-3.018, 5.652, 6.947], [-0.006, 5.669, 6.971], [-4.539, 4.45, 7.005], [-3.035, 11.457, 7.009], [1.505, 4.458, 7.021], [-1.509, 4.44, 7.028], [-2.981, 7.255, 7.818], [0.002, 1.461, 7.863], [-0.008, 7.271, 7.874], [-4.508, 7.341, 8.846], [1.516, 7.259, 8.917], [-1.473, 10.1, 8.92], [1.461, 4.326, 8.964], [-1.515, 7.268, 8.941], [-1.505, 4.296, 8.969], [-3.031, 10.12, 9.852], [-0.027, 4.343, 10.033], [-3.025, 4.314, 10.006], [-4.434, 7.145, 10.717], [0.09, 0.112, 10.718], [-1.549, 1.515, 10.84], [0.0, 8.522, 10.922], [-1.499, 7.218, 10.943], [0.023, 2.725, 10.974], [-3.046, 8.694, 11.043], [-2.987, 5.936, 10.9], [-0.136, 5.837, 11.136], [0.027, 0.121, 12.351], [-2.362, 9.035, 12.533], [0.527, 2.716, 12.514], [1.702, 6.645, 12.596], [-4.827, 7.124, 12.672], [0.506, 5.662, 12.72], [-2.156, 10.5, 12.944], [-1.789, 7.654, 12.876], [-4.29, 5.84, 13.476], [0.637, 4.11, 13.029], [-1.712, 6.602, 13.945], [-0.335, 5.942, 14.281], [-3.065, 5.849, 14.5], [0.092, 4.354, 14.455], [-1.388, 2.808, 15.427], [-2.617, 4.707, 15.582], [0.565, 6.521, 15.508], [-3.838, 10.4, 15.691], [-3.925, 6.541, 15.766], [-0.06, 0.893, 15.86], [0.985, 2.692, 15.906], [0.516, 4.234, 17.407], [-1.464, 9.196, 17.358], [-2.429, 7.192, 17.406], [-3.453, 5.3, 17.496], [1.544, 6.158, 17.473], [-0.471, 2.31, 17.527], [0.36, 7.99, 17.53], [-4.629, 7.113, 17.661], [-1.651, 4.154, 17.608], [-3.625, 9.031, 17.613], [-2.6, 11.005, 17.626], [-0.573, 6.062, 17.65], [-2.162, 5.75, 19.132], [-3.193, 3.81, 19.101], [0.864, 2.835, 19.154], [-1.16, 7.694, 19.088], [-0.161, 0.907, 19.156], [1.86, 4.779, 19.143], [-0.288, 4.667, 19.369], [-1.313, 2.745, 19.416], [-3.313, 7.594, 19.396], [0.717, 6.628, 19.4], [-4.341, 5.674, 19.41], [-2.32, 9.547, 19.379], [-1.866, 4.306, 20.87], [0.157, 8.183, 20.866], [-4.905, 7.228, 20.904], [-0.856, 6.246, 20.871], [-2.877, 11.099, 20.876], [-3.888, 9.164, 20.896], [0.028, 3.266, 21.147], [-0.994, 1.326, 21.152], [-3.02, 6.17, 21.123], [1.036, 5.201, 21.16], [-4.033, 4.223, 21.13], [-2.004, 8.106, 21.124], [-1.548, 2.882, 22.621], [0.474, 6.749, 22.601], [-4.58, 5.782, 22.616], [-0.544, 4.813, 22.619], [-2.564, 9.651, 22.609], [-3.571, 7.731, 22.64], [0.347, 1.835, 22.918], [2.369, 5.707, 22.892], [-2.692, 4.731, 22.866], [1.348, 3.77, 22.885], [-0.672, 8.604, 22.862], [-1.7, 6.66, 22.862], [-1.23, 1.467, 24.36], [0.799, 5.317, 24.305], [-4.297, 4.366, 24.304], [-0.223, 3.41, 24.401], [-2.264, 8.225, 24.344], [-3.286, 6.301, 24.331], [-5.415, 6.195, 24.712], [-3.404, 10.078, 24.637], [-2.371, 3.301, 24.679], [-4.436, 8.14, 24.712], [-0.371, 7.189, 24.606], [-1.409, 5.243, 24.614]]}}], "notes_on_the_results": {"notes": ["in cells 1, 2 and 3 one or more of the contact's atoms have at least four O neighbours, as in their oxide, which the mixed layer's thickness can miss; the barrier is that of this reacted interface", "in cells 1, 2 and 3 the two interfaces together hold much more O than the semiconductor's formula gives, as the search could add and remove atoms; a real contact with less O to draw on could have another barrier", "at electron barriers under 0.31 eV the Fermi level is inside r²SCAN's own conduction band, whose electrons may hold the barrier up", "in all of its cells the two crystals have mixed, so the interface isn't abrupt: the barrier there is that of the mixed layer found, and not of the contact's own crystal and face, and the interface energy includes the heat of that reaction, as far as this thin cell and short search let it go", "the search could add or remove atoms at the chemical potentials given, as if from a reservoir, and the interface energy includes what that gained; had the two crystals been their only source, with pure elements left over, the same cells would give −1.24 J/m², or less if those elements reacted in turn", "the valence edge is the highest level on the k-mesh, without spin–orbit coupling, so the gap and the hole barrier may be a little over this method's converged values"]}, "run_times": ["structure search with the learned potential PET-MAD, 6 runs (223 to 299 atoms): 1,029 to 2,457 s each on 16 vCPUs (AMD EPYC).", "r²SCAN relaxation, 3 runs (223 to 238 atoms): 178 to 290 s each on 16 vCPUs (AMD EPYC).", "r²SCAN single point (238 atoms): 928 s on 16 vCPUs (AMD EPYC).", "r²SCAN single point, 2 runs (223 to 230 atoms): 142 to 192 s each on 16 vCPUs (AMD EPYC)."]}